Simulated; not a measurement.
{"formula": "Pd3Bi2S2", "space_group": "I2_13", "property": "phonon-limited electrical resistivity", "method": {"name": "Harmonic phonons and their coupling to the electrons by linear response in r²SCAN, without spin–orbit coupling, and then the Boltzmann equation, whose result our own script scales to the converged plasma energy", "program": "dft", "known_error": "In our tests it gave 0.35 to 1.6 times the measured resistivities of 37 compounds, and typically 0.85 times."}, "notes": ["The mesh of phonons stands for a supercell 15 Å wide. The electrons' smearing of 0.4 eV, with which the phonons were calculated, can hide a weak charge-density wave. For the sums over the Fermi surface, the phonons and their coupling were interpolated onto a much denser mesh.", "The wire is a square one along an edge of the cubic cell, whose walls scatter every electron diffusely. Wires in other directions may differ: in our two tests on cubic metals, they gave up to 7% more in NiAl, and about twice as much in ReO₃.", "The mean free path isn't scaled to the converged plasma energy, and its convergence with the mesh for the Fermi surface wasn't checked. With an eighth of the points on the mesh for the Fermi surface, the resistivity comes out within 1%, and the wire's differs by under 1%. The full mesh's density of states is within 3% of the converged one. The phonons' own mesh wasn't refined.", "Spin–orbit coupling is left out, which may matter with Bi.", "In our tests on 20 superconductors, λ in r²SCAN was typically 1.5 times the value inferred from experiment."], "structure": {"cell": {"a": 8.389}, "sites": [["Pd", "12b", 0.2814, 0, 0.25], ["Bi", "8a", 0.005, 0.005, 0.005], ["S", "8a", 0.2774, 0.2774, 0.2774]], "relaxed_in": "r²SCAN", "starting_structure": "a calculated one from the Materials Project"}, "values": {"resistivity_300K_microohm_cm": 40, "resistivity_rise_300K_percent_per_K": 0.34, "resistivity_77K_microohm_cm": 8.8, "resistivity_of_8nm_wire_along_best_of_three_axes_300K_microohm_cm": 73, "current_weighted_mean_free_path_300K_nm": 8.2, "drude_lifetime_300K_fs": 11, "electronic_thermal_conductivity_by_wiedemann_franz_300K_W_per_m_K": 18, "plasma_energy_eV": 3.4, "root_mean_square_fermi_speed_1e6_m_per_s": 0.65, "states_of_both_spins_at_fermi_level_per_eV_per_atom": 0.22, "electron_phonon_coupling_lambda": 0.38, "transport_electron_phonon_coupling": 0.38, "phonon_energy_below_which_half_of_the_transport_coupling_lies_meV": 6.8, "phonon_energy_below_which_half_of_the_resistivity_at_77K_lies_meV": 6.3}, "ground_state": {"method": "r²SCAN", "program": "dft", "energy_above_hull_meV_per_atom": 0, "magnetic_order": "none"}, "notes_on_the_results": {"notes": ["In μΩ cm, the resistivity is 1207 times the transport coupling, λ_tr, over the square of the plasma energy in eV, times 0.98 for how fully 300 K excites the phonons, and times 1.00 for the rest: the current favours the states that scatter least, and the bands change within kT of the Fermi level. The rise with temperature and the value at 77 K are by Ziman's formula, which at 77 K lay 10 to 80% above the full Boltzmann equation in our tests."]}, "run_times": {"this_property": ["r²SCAN single point, 2 runs (14 atoms): 7 s (32 k-points) and 18 s (7×7×7 k-mesh) on 4 vCPUs.", "r²SCAN relaxation (14 atoms, 5×5×5 k-mesh, 2 steps): 9 s on 4 vCPUs (Intel Xeon 6975P-C).", "r²SCAN DFPT electron–phonon coupling with its ground state, Boltzmann resistivity and Eliashberg equations (14 atoms, 4×4×4 k-mesh, 2×2×2 q-mesh, 12×12×12 fine k- and q-mesh): 12 min on 60 vCPUs (Intel Xeon).", "Together these used 12 vCPU-hours."]}}